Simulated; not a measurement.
{"material": "P4₂/mnm IrO₂(110) on Fd-3m PrMg₂(100)", "family": "joints between two conductors", "design": {"substrate": "PrMg2", "film": "IrO2", "fit": 1}, "method": "One abrupt interface between two stoichiometric slabs in vacuum, at 0 K, with the film strained to the substrate. Indices are on the axes of each space group's standard setting. Each crystal was relaxed beforehand in r²SCAN+rVV10 in VASP. The learned potential PET-MAD ranked its faces and endings, and with D3 chose the arrangement, and but for magnetic metals and some other magnets set the film's thinning and inner displacements and each slab's far face, which DFT holds as they are. r²SCAN+rVV10 in our DFT code (PAW, 480 eV, dipole correction) relaxed up to 6 Å on each side of the interface, and the same atoms of each slab alone, for up to three pairs of endings. The values are those of the pair with the highest work of separation less the cost of its two cuts, which is the potential's less what the bare slabs gain in DFT.", "check_against_measurements": {"summary": "The works were compared with published values for 30 pairs. The 6 pairs of solid elements, whose values rest on estimated surface energies, were 0.27 J/m² off (root mean square), but the 24 of a metal on a carbide, nitride or boride, mostly measured as liquid drops and then raised by 28% (the median by which the solid metals' calculated surface energies exceed their liquids' measured surface tensions), were 1.3 J/m² too high on average, and their differences hardly beat predicting none (1.15 against 1.26 J/m²). The work functions of 41 faces, nearly all of elements, were 0.31 eV off, and 0.11 eV too low on average. Works between other compounds, and the distance, are unchecked. About a fifth of the library was added after this comparison: most of its magnets, ordered alloys and semimetals, every crystal of over 24 atoms, and those with Pr, Nd or a noble gas.", "properties": {"work of separation": {"bar": "missed, with an error in a change of 1.18 J/m², against a bar of 0.45 and 1.44 for predicting no change", "least_change_taken_as_resolved": "1.45 J/m²"}, "contact potential": {"bar": "missed, with an error in a change of 0.41 eV, against a bar of 0.30 and 0.82 for predicting no change", "least_change_taken_as_resolved": "0.45 eV"}}}, "warnings": ["The 4f electrons of Pr are held in the core, as for a trivalent atom, by pslibrary's PAW files with an added f projector that was set by agreement with VASP.", "Nothing tests how far the two crystals would react in time, or whether this interface could be grown. Other faces, endings or oxygen contents can give very different values."], "substrate": {"formula": "PrMg2", "space_group": "Fd-3m", "lattice_lengths_A": [8.689, 8.689, 8.689], "face": "(100)", "cells_in_the_ending": 1, "outer_planes_before_relaxing": "Pr, Mg₂ at 1.1 Å, Pr at 2.2 Å", "on_the_relaxed_bare_face": "each element's outermost atom lies at a depth of 0.0 Å for Pr and 0.8 Å for Mg", "bare_work_function_eV": 3.03}, "film": {"formula": "IrO2", "space_group": "P4_2/mnm", "lattice_lengths_A": [4.47, 4.47, 3.159], "face": "(110)", "cells_in_the_ending": 1, "outer_planes_before_relaxing": "O, Ir₂O₂ at 1.2 Å, O at 2.4 Å", "on_the_relaxed_bare_face": "each element's outermost atom lies at a depth of 0.0 Å for O and 1.2 Å for Ir", "note": "The lattice lengths are the unstrained crystal's, and the bare levels the strained film's.", "bare_work_function_eV": 6.01}, "fit": "2 cells of IrO₂(110) on 1 of PrMg₂(100), with [1-10] along [011], in 37.7 Å² and 66 atoms; the film is strained by −2.8% and −2.8% in the plane and +1.3% along its normal", "values": {"work_of_separation_J_per_m2": 4.3, "shortest_distance_across_A": 1.94, "contact_potential_eV": 2.98}, "standard_errors": {}, "definitions": {"work_of_separation_J_per_m2": "The energy to part the interface into two relaxed slabs, with the film still strained.", "shortest_distance_across_A": "The shortest distance between an atom of the substrate and one of the film.", "contact_potential_eV": "The film's work function less the substrate's, on the bare faces that join."}, "search": ["the learned potential PET-MAD, with D3's dispersion, relaxed 48 placings of 3 pairs of endings, and has a work of separation of 4.58 J/m² for this one", "PrMg₂ ends, before relaxing and in one cell of its face, in Pr, Mg₂ at 1.1 Å, Pr at 2.2 Å", "IrO₂ ends, before relaxing and in one cell of its face, in O, Ir₂O₂ at 1.2 Å, O at 2.4 Å", "the potential has no spin, and was given La in place of Pr"], "other_endings": ["in the same DFT with PrMg₂ ending in Mg₂, Pr at 1.1 Å, Mg₂ at 2.2 Å, which ranks 0.19 J/m² behind: contact potential +2.48 eV and work of separation 4.11 J/m², with a bare work function of 3.54 eV for PrMg₂ and O–Mg nearest across (its joined cell's furthest atom, of O, moved 0.95 Å; less sure, for the start of a reaction or of mixing)", "in the same DFT with PrMg₂ ending in Mg, Pr at 1.1 Å, Mg₂ at 2.2 Å (the cut goes through a plane of Mg₂, and leaves it partly filled, with Mg), which ranks 0.24 J/m² behind: contact potential +2.77 eV and work of separation 4.13 J/m², with a bare work function of 3.25 eV for PrMg₂ and O–Mg nearest across (its joined cell's furthest atom, of Mg, moved 1.60 Å; less sure, for a rearranged joined cell and a slab that may have changed form)"], "bonding": "shortest distance across 1.94 Å (O–Mg, the film's atom first); contacts within 1.17 times their covalent radii and 0.7 Å of both atoms' shortest: O–Mg 15.9 per nm² at 1.94–2.20 Å, O–Pr 15.9 per nm² at 2.40–2.65 Å, Ir–Pr 10.6 per nm² at 2.75–3.03 Å", "structure": {"cell_A": [[6.144, 0.0, 0.0], [0.0, 6.144, 0.0], [0.0, 0.0, 38.4]], "symbols": "Mg Mg Pr Mg Mg Pr Mg Mg Pr Mg Mg Pr Mg Mg Pr Mg Mg Pr O Ir Ir O O O O Ir Ir O O O O Ir Ir O O O O Ir Ir O O O O Ir Ir O O O O Ir Ir O O O O Ir Ir O O O O Ir Ir O O O", "substrate_atoms": 18, "positions_from_the_learned_potential_A": [[1.54, 3.07, 7.12], [4.6, 3.07, 7.12], [3.06, 6.14, 8.16], [6.14, 4.63, 9.19], [6.14, 1.52, 9.19], [3.07, 3.08, 10.16], [4.61, 6.14, 11.37], [1.54, 0.0, 11.36], [0.0, 3.07, 12.45], [3.07, 1.54, 13.54], [3.07, 4.61, 13.54], [6.12, 0.01, 14.73], [1.49, 3.07, 15.55], [4.73, 3.08, 15.52], [3.0, 6.14, 17.62], [6.08, 4.66, 18.06], [6.09, 1.47, 18.06], [3.38, 3.06, 18.38], [4.64, 1.53, 31.28], [1.71, 1.53, 30.01], [4.77, 6.14, 30.1], [0.54, 6.14, 30.3], [2.88, 6.14, 29.95], [4.84, 1.53, 28.82], [1.52, 1.53, 28.09], [4.7, 1.53, 26.87], [1.62, 6.13, 26.86], [3.51, 6.13, 26.93], [5.88, 6.13, 26.81], [1.63, 1.52, 25.62], [4.7, 1.52, 24.9], [1.62, 1.53, 23.64], [4.71, 6.13, 23.65], [0.44, 6.13, 23.7], [2.81, 6.13, 23.6], [4.79, 1.53, 22.45], [1.37, 1.52, 21.67], [4.54, 1.49, 20.24], [1.53, 6.13, 20.41], [3.44, 6.13, 20.82], [5.79, 6.13, 19.7], [1.65, 1.5, 19.0], [4.64, 4.6, 31.28], [1.71, 4.6, 30.01], [4.77, 3.07, 30.1], [0.54, 3.07, 30.3], [2.88, 3.07, 29.95], [4.84, 4.6, 28.82], [1.52, 4.6, 28.09], [4.7, 4.6, 26.87], [1.62, 3.06, 26.86], [3.51, 3.06, 26.93], [5.88, 3.06, 26.81], [1.63, 4.6, 25.62], [4.7, 4.6, 24.9], [1.62, 4.6, 23.64], [4.7, 3.06, 23.65], [0.44, 3.06, 23.7], [2.81, 3.06, 23.6], [4.79, 4.59, 22.44], [1.37, 4.6, 21.67], [4.54, 4.63, 20.24], [1.47, 3.06, 20.41], [3.41, 3.06, 20.83], [5.74, 3.06, 19.58], [1.65, 4.62, 18.99]], "relaxed_positions_A": [[1.54, 3.07, 7.12], [4.6, 3.07, 7.12], [3.06, 6.14, 8.16], [6.14, 4.63, 9.19], [6.14, 1.52, 9.19], [3.07, 3.08, 10.16], [4.61, 6.14, 11.37], [1.54, 0.0, 11.36], [0.0, 3.07, 12.45], [3.07, 1.54, 13.54], [3.07, 4.61, 13.54], [6.11, -0.0, 14.8], [1.49, 3.07, 15.57], [4.76, 3.07, 15.51], [3.03, 6.14, 17.87], [6.07, 4.66, 18.17], [6.07, 1.47, 18.17], [3.38, 3.06, 18.35], [4.69, 1.53, 31.33], [1.75, 1.53, 30.05], [4.82, 6.14, 30.15], [0.58, 6.14, 30.34], [2.93, 6.14, 30.0], [4.88, 1.53, 28.86], [1.56, 1.53, 28.13], [4.75, 1.53, 26.91], [1.67, 6.14, 26.91], [3.56, 6.14, 26.97], [5.92, 6.14, 26.85], [1.67, 1.53, 25.66], [4.75, 1.53, 24.94], [1.66, 1.53, 23.69], [4.75, 6.14, 23.68], [0.49, 6.13, 23.76], [2.85, 6.13, 23.67], [4.85, 1.54, 22.47], [1.37, 1.53, 21.73], [4.49, 1.49, 20.31], [1.52, 6.14, 20.5], [3.42, 6.14, 20.98], [5.77, 6.14, 19.76], [1.63, 1.53, 19.09], [4.69, 4.61, 31.33], [1.75, 4.61, 30.05], [4.82, 3.07, 30.15], [0.58, 3.07, 30.34], [2.93, 3.07, 30.0], [4.88, 4.6, 28.86], [1.56, 4.6, 28.13], [4.75, 4.6, 26.91], [1.67, 3.06, 26.91], [3.56, 3.06, 26.97], [5.92, 3.06, 26.85], [1.67, 4.6, 25.66], [4.75, 4.6, 24.94], [1.66, 4.6, 23.69], [4.75, 3.06, 23.69], [0.49, 3.06, 23.76], [2.86, 3.06, 23.66], [4.85, 4.59, 22.47], [1.37, 4.6, 21.73], [4.49, 4.63, 20.31], [1.45, 3.06, 20.49], [3.39, 3.06, 20.91], [5.7, 3.06, 19.63], [1.63, 4.6, 19.09]], "largest_force_eV_per_A": 0.065}, "run_times": ["structure search with the learned potential PET-MAD and D3 (66 atoms): 265 s on 16 vCPUs (AMD EPYC).", "r²SCAN+rVV10 relaxation of a slab in our DFT code, 7 runs (18 to 66 atoms): 24 to 530 s each on 16 vCPUs (AMD EPYC, Intel Xeon).", "r²SCAN+rVV10 single point of a slab in our DFT code, 7 runs (18 to 66 atoms): 19 to 129 s each on 16 vCPUs (AMD EPYC, Intel Xeon)."]}